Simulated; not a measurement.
{"formula": "Li2AgPtCl8", "space_group": "P-1", "property": "electric field gradients and quadrupole couplings", "method": {"name": "r²SCAN", "program": "dft", "known_error": "In our tests on 74 crystals, none a known magnet or with a U, 83 quadrupole couplings lay typically 10% from the measured ones, but small ones can be far off, and in four salts with nearly degenerate d orbitals Fe's Mössbauer splittings were mostly 1.6 to 3 times too large."}, "notes": ["The gradients are for atoms at rest. Vzz is the tensor's principal value of largest size. A coupling is the size of eQVzz/h, for the isotope's tabulated quadrupole moment Q (Stone, IAEA, INDC(NDS)-0833, 2021). A site's number counts its element's sites in the structure's order.", "Spin–orbit coupling is left out, which can move the gradients at and beside Pt. In our tests it moved some heavy elements' by next to nothing, and Bi's in Bi₂Se₃ by over half.", "The gradients are those of the magnetic state, whose order, uneven filling of the orbitals or slight distortion can give a site a gradient or an asymmetry that the structure's symmetry forbids. Where it makes a site's atoms differ, the largest is given. An NQR line leaves out the hyperfine field of that order, which would split it.", "The remaining notes are on the crystal's structure and ground state.", "r²SCAN can choose the wrong magnetic order, or give one to a crystal that really has none."], "caution": "The crystal's structure or ground state is in some doubt; see the notes after the results.", "structure": {"cell": {"a": 6.066, "b": 6.326, "c": 7.669, "alpha": 83.43, "beta": 81.71, "gamma": 77.76}, "sites": [["Li", "2i", 0.4326, 0.4456, 0.2537], ["Ag", "1a", 0, 0, 0], ["Pt", "1b", 0, 0, 0.5], ["Cl", "2i", 0.1802, 0.1373, 0.6969], ["Cl", "2i", 0.2256, 0.1449, 0.2632], ["Cl", "2i", 0.2707, 0.6752, 0.5105], ["Cl", "2i", 0.2936, 0.6759, 0.9988]], "relaxed_in": "r²SCAN", "starting_structure": "a calculated one from the Alexandria database"}, "values": {"sites": {"Li": {"Vzz_1e21_V_per_m2": 0.068, "asymmetry": 0.35, "isotope": "7Li", "quadrupole_coupling_size_MHz": 0.065, "highest_NQR_line_MHz": 0.033}, "Ag": {"Vzz_1e21_V_per_m2": -3.31, "asymmetry": 0.11}, "Pt": {"Vzz_1e21_V_per_m2": null}, "Cl1": {"Vzz_1e21_V_per_m2": 24.9, "asymmetry": 0.75, "Vzz_axis": "towards a neighbouring Pt", "isotope": "35Cl", "quadrupole_coupling_size_MHz": 49.2, "highest_NQR_line_MHz": 26.8}, "Cl2": {"Vzz_1e21_V_per_m2": 27.5, "asymmetry": 0.31, "Vzz_axis": "towards a neighbouring Pt", "isotope": "35Cl", "quadrupole_coupling_size_MHz": 54.4, "highest_NQR_line_MHz": 27.6}, "Cl3": {"Vzz_1e21_V_per_m2": 28.1, "asymmetry": 0.2, "Vzz_axis": "towards a neighbouring Pt", "isotope": "35Cl", "quadrupole_coupling_size_MHz": 55.5, "highest_NQR_line_MHz": 27.9}, "Cl4": {"Vzz_1e21_V_per_m2": 17.2, "asymmetry": 0.27, "Vzz_axis": "towards a neighbouring Ag", "isotope": "35Cl", "quadrupole_coupling_size_MHz": 33.9, "highest_NQR_line_MHz": 17.1}}}, "ground_state": {"method": "r²SCAN", "program": "dft", "energy_above_hull_meV_per_atom": 56, "magnetic_order": "antiferromagnetic"}, "notes_on_the_results": {"notes": ["In 10²¹ V/m², Vzz comes out as −0.77 (asymmetry 0.35) at Pt. That isn't given as a value, since it's what is left of large parts that cancel, on which our codes have disagreed.", "By Löwdin's projections, Cl1's p orbital along the axis of Vzz holds 1.52 electrons, and the two across it 1.90 each on average; Cl2's p orbital along the axis of Vzz holds 1.52 electrons, and the two across it 1.96 each on average; Cl3's p orbital along the axis of Vzz holds 1.52 electrons, and the two across it 1.97 each on average. These counts move charge from anions to cations, so they compare only between sites with like neighbours, and to about 0.03 electron. In our tests such counts followed large changes of a gradient, but not always those of about 10%.", "The remaining notes are on the crystal's structure and ground state.", "Against the structure on which the magnetic orders were first compared, the lowest one's relaxation shifts atoms by up to 0.06 Å.", "In r²SCAN, a gap as narrow as this crystal's is often half the real one, or less."]}, "run_times": {"this_property": ["r²SCAN single point with electric field gradients (24 atoms, 160 k-points, spin-polarised): 38 s on 16 vCPUs (AMD EPYC).", "r²SCAN single point (24 atoms, 160 k-points, spin-polarised): 2.6 min on 16 vCPUs (Intel Xeon).", "Together these used 51 vCPU-minutes."]}}